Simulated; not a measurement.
{"formula": "K3Ce3TiS8", "space_group": "R-3m", "property": "orbital make-up of the electronic states", "method": {"name": "r²SCAN+rVV10, with Löwdin's projections of the states", "program": "our DFT code", "known_error": "In our tests on 61 crystals, our DFT code and VASP agreed within 0.05 eV on a centre and 1 point on a share nine times in ten, but another choice of orbitals often changes a share by 10 to 60% of itself, and typically moves a centre by 0.1 eV, or by 0.3 for an early metal's d and 0.7 for a metal's p."}, "notes": ["Our DFT code projects the states on free atoms' orbitals, made orthogonal by Löwdin's method, and our own script averages over energy, so counts and shares are approximate.", "A shell's centre is the mean energy of the middle 80% of its filled states, over all its element's atoms, and its marks are the means around their 10% and 90% points. Its count includes its share of the bonds, so a formally empty shell has one too.", "Energies are from the Fermi level, and states are counted down to −12 eV, or −17 for K 3p, Ce 5d, Ti 3d and S 3p. A shell may have gaps between its marks, so its centre is a mean and needn't be a level. Weight in a distant band can pull a mark far out, and the centre too.", "Densities of states are of both spins, and are converged to about 5%, except beside narrow peaks and in dips. Those at the Fermi level are averaged over about 0.1 eV, so beside a steep edge they take in its tail.", "The empty d shell of K isn't projected on, though those of Ca, Sr and Ba are. So the other atoms' figures take in part of that weight, and can read up to about a fifth higher than they would beside one of those three.", "The rest of the states lies in shells that aren't named, such as most elements' outer s, or in no orbital, as between the atoms. Most metals' empty p shells aren't projected on, so their neighbours' counts and shares take in part of that weight.", "The d shell of Ce is wide enough to take in part of the neighbours' states, so its weight in the filled states and at the Fermi level can be too high.", "These states are calculated without spin–orbit coupling, which would split Ce 4f.", "The remaining notes are on the crystal's structure and ground state.", "r²SCAN leaves the 4f electron of trivalent Ce at the Fermi level, which can make an insulator a metal. A partly filled 4f shell has several states in r²SCAN, and a calculation can end in one that is up to 0.1 eV per atom above the lowest.", "r²SCAN+rVV10 can give a metal moments that are too large, or that the real one lacks, and can choose the wrong order."], "caution": "Some of these results are doubtful; see the notes after them.", "values": {"filled_shells": {"K 3p": {"electrons_per_atom": 6.0, "centre_eV": -14.38, "lower_mark_eV": -14.5, "upper_mark_eV": -14.1}, "Ce 5d": {"electrons_per_atom": 1.7, "centre_eV": null, "lower_mark_eV": null, "upper_mark_eV": -2.6}, "Ce 4f": {"electrons_per_atom": 1.2, "centre_eV": -0.38, "lower_mark_eV": -2.5, "upper_mark_eV": 0.0}, "Ti 3d": {"electrons_per_atom": 2.4, "centre_eV": -3.7, "lower_mark_eV": null, "upper_mark_eV": -2.7}, "S 3p": {"electrons_per_atom": 4.8, "centre_eV": -3.14, "lower_mark_eV": -4.3, "upper_mark_eV": -2.1}}, "states_at_the_fermi_level_per_eV_per_atom": 0.53, "mean_states_per_eV_per_atom_in_ranges_from_the_fermi_level": {"−1.5 to 0 eV": 0.13, "−0.3 to 0 eV": 0.67, "0 to 0.3 eV": 0.36, "0 to 1.5 eV": 0.79}, "shares_at_the_fermi_level_percent": {"Ce 4f": 89, "Ti 3d": 8, "Ce 5d": 2, "S 3p": 2, "the rest": 1}, "states_at_the_fermi_level_per_eV_per_atom_of_its_element": {"Ce 5d": 0.043, "Ce 4f": 2.34, "Ti 3d": 0.61, "S 3p": 0.015}}, "structure": {"cell": {"a": 8.107, "c": 22.105}, "sites": [["K", "9d", 0.5, 0, 0.5], ["Ce", "9e", 0.5, 0, 0], ["Ti", "3a", 0, 0, 0], ["S", "6c", 0, 0, 0.2621], ["S", "18h", 0.1482, 0.8518, 0.0635]], "relaxed_in": "r²SCAN+rVV10", "starting_structure": "a calculated one from the Alexandria database"}, "ground_state": {"method": "r²SCAN+rVV10", "program": "our DFT code", "energy_above_hull_meV_per_atom": 63, "magnetic_order": "ferromagnetic", "kind_of_order_is_decided_in_this_method": false}, "notes_on_the_results": {"notes": ["Part of Ce 5d lies far down, among the s bands, which pull its lower mark down to −12.8 eV, and can pull its centre too, which comes out at −4.57 eV, so neither is given as a value.", "Part of Ti 3d lies far down, among the s bands, which pull its lower mark down to −7.2 eV, so that isn't given as a value.", "Averaged over about 0.1 eV, the curve that gives the ranges' means has 0.868 at its own Fermi level, so the figures at the Fermi level depend much on how the states are smeared and sampled.", "Within 1.5 eV of the Fermi level the density of states, per eV and atom and averaged over about 0.1 eV, is highest (1.72) at the upper end of that range. Unaveraged, it is under 0.002, as in a gap or a very light band, from about −1.78 to −0.13 eV.", "The remaining notes are on the crystal's structure and ground state.", "The magnetic order is undecided, since the runs disagree on how the lowest states rank."]}, "run_times": {"this_property": ["Our DFT code, r²SCAN+rVV10 single point with density of states (15 atoms, 6×6×6 k-mesh, 10×10×10 k-mesh for the density of states, spin-polarised): 15 min on 16 vCPUs (Intel Xeon)."]}}